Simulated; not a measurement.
{"formula": "Sr4Ta2O9", "space_group": "P2_1/c", "property": "Bader charges", "method": {"name": "r²SCAN, with Bader's analysis of the density", "program": "our DFT code", "known_error": "In our tests on over 100 crystals, our DFT code's and VASP's mean charges of an element differed by 0.01 e in the median, and by about 0.3 e at most, in perchlorates, where our DFT code's match a calculation with all the electrons."}, "notes": ["Sites are numbered by element in the order of the structure's list, and are given only where an element's atoms differ by 0.05 e or more.", "A Bader charge is not an oxidation state: in a salt it's usually smaller, and in an alloy it also counts how the atoms share the space.", "Our own script averages the atoms' charges, and gives any maximum of the density on a bond between two like atoms of a non-metal or metalloid to those atoms.", "The values leave out spin–orbit coupling.", "The remaining notes are on the crystal's structure and ground state.", "In a wide-gap oxide of Ti, V, Nb, Ta, Mo or W, the gap in r²SCAN is typically 0 to 15% below the measured edge of absorption, by our tests."], "structure": {"cell": {"a": 10.125, "b": 5.775, "c": 17.774, "beta": 124.05}, "sites": [["Sr", "2a", 0, 0, 0], ["Sr", "2d", 0.5, 0, 0.5], ["Sr", "4e", 0.0483, 0.0167, 0.3962], ["Sr", "4e", 0.2746, 0.0016, 0.2657], ["Sr", "4e", 0.3896, 0.0132, 0.0789], ["Ta", "4e", 0.1711, 0.5072, 0.3337], ["Ta", "4e", 0.3352, 0.5102, 0.1671], ["O", "4e", 0.0349, 0.7127, 0.7512], ["O", "4e", 0.1132, 0.5963, 0.4155], ["O", "4e", 0.1781, 0.1693, 0.5642], ["O", "4e", 0.2034, 0.7167, 0.6276], ["O", "4e", 0.2342, 0.0666, 0.7402], ["O", "4e", 0.2653, 0.2257, 0.3993], ["O", "4e", 0.3634, 0.6817, 0.3962], ["O", "4e", 0.4382, 0.5988, 0.1082], ["O", "4e", 0.4818, 0.2253, 0.2241]], "relaxed_in": "r²SCAN", "starting_structure": "a calculated one from the Alexandria database"}, "values": {"mean_charges_e": {"Sr": 1.62, "Ta": 2.96, "O": -1.38}, "charges_of_unlike_sites_e": {"O1": -1.41, "O2": -1.37, "O3": -1.37, "O4": -1.37, "O5": -1.4, "O6": -1.36, "O7": -1.35, "O8": -1.36, "O9": -1.4}, "mean_basin_volumes_Å3": {"Sr": 16.4, "Ta": 9.2, "O": 14.6}}, "ground_state": {"method": "r²SCAN", "program": "our DFT code", "energy_above_hull_meV_per_atom": 0, "magnetic_order": "none"}, "run_times": {"this_property": ["Our DFT code, r²SCAN single point with Bader charges (60 atoms, 48 k-points): 48 s on 16 vCPUs (AMD EPYC)."]}}